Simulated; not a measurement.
{"material": "amorphous Si₀.₉Y₀.₁O₁.₉₅ on GaN", "family": "amorphous insulators on GaN and silicon carbide", "design": {"channel": "GaN", "host": "Si", "guest": "Y", "share": 0.1, "nitrogen": 0}, "what": "one periodic stack of amorphous Si₀.₉Y₀.₁O₁.₉₅ and GaN(0001), with two interfaces", "formula": "Ga120Y4H18N120O87Si36", "method": "Quenched from the melt with the learned potential PET-MAD, and partly relaxed in r²SCAN with the channel's inner planes held. The barriers use this stack's line-up, HSE06 edges for the channel, and dielectric-dependent PBE0 edges for the vibrating glass. The channel is two mirrored halves, whose backs are capped with hydrogen and face each other across a gap.", "check_against_measurements": {"summary": "Barriers for holes were compared with 18 photoemission values from three groups, mostly of simple oxides on GaN. A change of insulator within one group's values was 0.63 eV off, against 1.03 eV for predicting no change, but among the metal oxides alone it was hardly better than predicting no change. Barriers for electrons failed the same check (1.6 eV off, no better than no change), and oxynitrides, the interface's own dipole and the other properties are unchecked.", "properties": {"barrier for holes": {"bar": "missed, with an error in a change of 0.63 eV, where 0.5 was allowed and predicting no change gives 1.03", "least_change_taken_as_resolved": "0.65 eV"}}, "failed": {"barrier for electrons": "an error in a change of 1.63 eV, against a bar of 0.50 and 1.60 for predicting no change"}}, "known_limit": "Against 12 measured cases on GaN and SiC, ten of this method's conduction edges were within about 0.8 eV, as often high as low. MgO's was about 3 eV too low, and that of an oxide of Al and Ti 1.5 eV too high. So a change in the barrier for electrons between insulators was no better than predicting none.", "caveats": ["By our own rule, a cell is partly crystallised if its cations' strongest Bragg peak is over half a perfect crystal's. Glassy ones have 0.15 to 0.4 of it, and some lie between.", "The hybrid's gaps of these glasses can miss those of real films by about 2 eV either way. Silica's is 9.9 eV against a measured 8.9 (Afanas'ev and Stesmans, 2000), and MgO's barriers on GaN are 2.3 eV for holes and 0.1 for electrons, against a measured 1.2 and 2.8 (Supardan and colleagues, 2019)."], "against_photoemission": "This very pair wasn't compared. In the check's SiO₂ on GaN, the barrier for holes is within 0.1 eV of the median of 2 series of measurements (whose values span 1.2 eV). This design may miss by another amount.", "quench_ps": 13.8, "partly_crystallised": false, "strongest_bragg_peak_of_the_cations": 0.21, "barriers_ev": {"electrons": 4.168, "holes": 1.533}, "r2scan_gap_at_one_k_point_ev": 1.78, "largest_force_left_ev_angstrom": 0.144, "structure_from_learned_potential": {"lattice_angstrom": [[9.567, 5.524, 0.0], [-9.567, 5.524, 0.0], [0.0, 0.0, 47.708]], "sites_fractional": [["Ga", 0.9992, 0.4965, 0.5864], ["Ga", 0.1641, 0.8323, 0.5836], ["Ga", 0.0058, 0.0048, 0.5915], ["Ga", 0.1659, 0.3346, 0.5823], ["Ga", 0.3275, 0.6708, 0.5909], ["Ga", 0.3394, 0.1665, 0.588], ["Ga", 0.499, 0.5018, 0.5869], ["Ga", 0.674, 0.8335, 0.5883], ["Ga", 0.5069, 0.9964, 0.5912], ["Ga", 0.6718, 0.3286, 0.5858], ["Ga", 0.8224, 0.6546, 0.5892], ["Ga", 0.8441, 0.1596, 0.5879], ["N", 0.1637, 0.6667, 0.5731], ["N", 0.3374, 0.9982, 0.576], ["N", 0.173, 0.17, 0.5753], ["N", 0.3307, 0.5045, 0.5754], ["N", 0.5005, 0.8284, 0.5765], ["N", 0.5021, 0.333, 0.5745], ["N", 0.6653, 0.6654, 0.5737], ["N", 0.8403, 0.9944, 0.5729], ["N", 0.6727, 0.1573, 0.5747], ["N", 0.8342, 0.4967, 0.5737], ["N", 0.9931, 0.8276, 0.5765], ["N", 0.9993, 0.3292, 0.5727], ["Ga", 0.1667, 0.666, 0.5328], ["Ga", 0.3354, 0.0003, 0.5338], ["Ga", 0.1666, 0.1653, 0.5335], ["Ga", 0.3342, 0.5025, 0.5335], ["Ga", 0.5004, 0.8327, 0.5349], ["Ga", 0.5004, 0.3336, 0.5336], ["Ga", 0.6673, 0.6677, 0.5335], ["Ga", 0.8341, 0.9991, 0.5333], ["Ga", 0.6675, 0.1641, 0.534], ["Ga", 0.8336, 0.5003, 0.5333], ["Ga", 0.997, 0.8323, 0.5343], ["Ga", 0.9982, 0.3322, 0.5324], ["N", 0.0, 0.5, 0.5203], ["N", 0.1667, 0.8333, 0.5203], ["N", 0.0, 0.0, 0.5203], ["N", 0.1667, 0.3333, 0.5203], ["N", 0.3333, 0.6667, 0.5203], ["N", 0.3333, 0.1667, 0.5203], ["N", 0.5, 0.5, 0.5203], ["N", 0.6667, 0.8333, 0.5203], ["N", 0.5, 0.0, 0.5203], ["N", 0.6667, 0.3333, 0.5203], ["N", 0.8333, 0.6667, 0.5203], ["N", 0.8333, 0.1667, 0.5203], ["Ga", 0.0, 0.5, 0.4792], ["Ga", 0.1667, 0.8333, 0.4792], ["Ga", 0.0, 0.0, 0.4792], ["Ga", 0.1667, 0.3333, 0.4792], ["Ga", 0.3333, 0.6667, 0.4792], ["Ga", 0.3333, 0.1667, 0.4792], ["Ga", 0.5, 0.5, 0.4792], ["Ga", 0.6667, 0.8333, 0.4792], ["Ga", 0.5, 0.0, 0.4792], ["Ga", 0.6667, 0.3333, 0.4792], ["Ga", 0.8333, 0.6667, 0.4792], ["Ga", 0.8333, 0.1667, 0.4792], ["N", 0.1667, 0.6667, 0.4658], ["N", 0.3333, 1.0, 0.4658], ["N", 0.1667, 0.1667, 0.4658], ["N", 0.3333, 0.5, 0.4658], ["N", 0.5, 0.8333, 0.4658], ["N", 0.5, 0.3333, 0.4658], ["N", 0.6667, 0.6667, 0.4658], ["N", 0.8333, 1.0, 0.4658], ["N", 0.6667, 0.1667, 0.4658], ["N", 0.8333, 0.5, 0.4658], ["N", 0.0, 0.8333, 0.4658], ["N", 1.0, 0.3333, 0.4658], ["Ga", 0.1667, 0.6667, 0.4248], ["Ga", 0.3333, 1.0, 0.4248], ["Ga", 0.1667, 0.1667, 0.4248], ["Ga", 0.3333, 0.5, 0.4248], ["Ga", 0.5, 0.8333, 0.4248], ["Ga", 0.5, 0.3333, 0.4248], ["Ga", 0.6667, 0.6667, 0.4248], ["Ga", 0.8333, 1.0, 0.4248], ["Ga", 0.6667, 0.1667, 0.4248], ["Ga", 0.8333, 0.5, 0.4248], ["Ga", 0.0, 0.8333, 0.4248], ["Ga", 1.0, 0.3333, 0.4248], ["N", 0.0, 0.5, 0.4114], ["N", 0.1667, 0.8333, 0.4114], ["N", 0.0, 0.0, 0.4114], ["N", 0.1667, 0.3333, 0.4114], ["N", 0.3333, 0.6667, 0.4114], ["N", 0.3333, 0.1667, 0.4114], ["N", 0.5, 0.5, 0.4114], ["N", 0.6667, 0.8333, 0.4114], ["N", 0.5, 0.0, 0.4114], ["N", 0.6667, 0.3333, 0.4114], ["N", 0.8333, 0.6667, 0.4114], ["N", 0.8333, 0.1667, 0.4114], ["Ga", 0.0, 0.5, 0.3704], ["Ga", 0.1667, 0.8333, 0.3704], ["Ga", 0.0, 0.0, 0.3704], ["Ga", 0.1667, 0.3333, 0.3704], ["Ga", 0.3333, 0.6667, 0.3704], ["Ga", 0.3333, 0.1667, 0.3704], ["Ga", 0.5, 0.5, 0.3704], ["Ga", 0.6667, 0.8333, 0.3704], ["Ga", 0.5, 0.0, 0.3704], ["Ga", 0.6667, 0.3333, 0.3704], ["Ga", 0.8333, 0.6667, 0.3704], ["Ga", 0.8333, 0.1667, 0.3704], ["N", 0.1667, 0.6667, 0.3569], ["N", 0.3333, 1.0, 0.3569], ["N", 0.1667, 0.1667, 0.3569], ["N", 0.3333, 0.5, 0.3569], ["N", 0.5, 0.8333, 0.3569], ["N", 0.5, 0.3333, 0.3569], ["N", 0.6667, 0.6667, 0.3569], ["N", 0.8333, 1.0, 0.3569], ["N", 0.6667, 0.1667, 0.3569], ["N", 0.8333, 0.5, 0.3569], ["N", 0.0, 0.8333, 0.3569], ["N", 1.0, 0.3333, 0.3569], ["H", 0.3333, 1.0, 0.3356], ["H", 0.1667, 0.1667, 0.3356], ["H", 0.3333, 0.5, 0.3356], ["H", 0.5, 0.8333, 0.3356], ["H", 0.6667, 0.6667, 0.3356], ["H", 0.6667, 0.1667, 0.3356], ["H", 0.8333, 0.5, 0.3356], ["H", 0.0, 0.8333, 0.3356], ["H", 1.0, 0.3333, 0.3356], ["Ga", 0.0016, 0.5094, 1.0], ["Ga", 0.1711, 0.8313, 0.9998], ["Ga", 0.0111, 0.0001, 0.9992], ["Ga", 0.1651, 0.3391, 0.9991], ["Ga", 0.3355, 0.6697, 0.0002], ["Ga", 0.338, 0.1703, 0.0022], ["Ga", 0.4989, 0.4979, 0.9995], ["Ga", 0.6691, 0.8328, 0.9979], ["Ga", 0.521, 0.0115, 0.002], ["Ga", 0.6793, 0.3461, 0.9999], ["Ga", 0.8335, 0.672, 0.003], ["Ga", 0.823, 0.1617, 0.0005], ["N", 0.1716, 0.6697, 0.0144], ["N", 0.3417, 0.0019, 0.0122], ["N", 0.1702, 0.1727, 0.013], ["N", 0.3342, 0.5026, 0.013], ["N", 0.5058, 0.837, 0.013], ["N", 0.5057, 0.3351, 0.0133], ["N", 0.6619, 0.6675, 0.0135], ["N", 0.8406, 1.0, 0.0113], ["N", 0.6717, 0.1808, 0.0162], ["N", 0.8374, 0.5082, 0.0159], ["N", 0.0072, 0.8347, 0.0143], ["N", 0.9932, 0.3335, 0.0117], ["Ga", 0.167, 0.6669, 0.0547], ["Ga", 0.3343, 0.9998, 0.0543], ["Ga", 0.1665, 0.1677, 0.0543], ["Ga", 0.3336, 0.5004, 0.054], ["Ga", 0.5008, 0.8331, 0.0542], ["Ga", 0.5021, 0.3342, 0.0544], ["Ga", 0.6653, 0.6668, 0.0544], ["Ga", 0.8343, 0.9995, 0.0536], ["Ga", 0.6676, 0.1693, 0.0558], ["Ga", 0.8338, 0.5004, 0.0553], ["Ga", 0.0011, 0.8332, 0.0549], ["Ga", 0.9987, 0.3337, 0.0536], ["N", 0.0, 0.5, 0.0679], ["N", 0.1667, 0.8333, 0.0679], ["N", 0.0, 0.0, 0.0679], ["N", 0.1667, 0.3333, 0.0679], ["N", 0.3333, 0.6667, 0.0679], ["N", 0.3333, 0.1667, 0.0679], ["N", 0.5, 0.5, 0.0679], ["N", 0.6667, 0.8333, 0.0679], ["N", 0.5, 0.0, 0.0679], ["N", 0.6667, 0.3333, 0.0679], ["N", 0.8333, 0.6667, 0.0679], ["N", 0.8333, 0.1667, 0.0679], ["Ga", 0.0, 0.5, 0.1089], ["Ga", 0.1667, 0.8333, 0.1089], ["Ga", 0.0, 0.0, 0.1089], ["Ga", 0.1667, 0.3333, 0.1089], ["Ga", 0.3333, 0.6667, 0.1089], ["Ga", 0.3333, 0.1667, 0.1089], ["Ga", 0.5, 0.5, 0.1089], ["Ga", 0.6667, 0.8333, 0.1089], ["Ga", 0.5, 0.0, 0.1089], ["Ga", 0.6667, 0.3333, 0.1089], ["Ga", 0.8333, 0.6667, 0.1089], ["Ga", 0.8333, 0.1667, 0.1089], ["N", 0.1667, 0.6667, 0.1223], ["N", 0.3333, 1.0, 0.1223], ["N", 0.1667, 0.1667, 0.1223], ["N", 0.3333, 0.5, 0.1223], ["N", 0.5, 0.8333, 0.1223], ["N", 0.5, 0.3333, 0.1223], ["N", 0.6667, 0.6667, 0.1223], ["N", 0.8333, 1.0, 0.1223], ["N", 0.6667, 0.1667, 0.1223], ["N", 0.8333, 0.5, 0.1223], ["N", 0.0, 0.8333, 0.1223], ["N", 1.0, 0.3333, 0.1223], ["Ga", 0.1667, 0.6667, 0.1633], ["Ga", 0.3333, 1.0, 0.1633], ["Ga", 0.1667, 0.1667, 0.1633], ["Ga", 0.3333, 0.5, 0.1633], ["Ga", 0.5, 0.8333, 0.1633], ["Ga", 0.5, 0.3333, 0.1633], ["Ga", 0.6667, 0.6667, 0.1633], ["Ga", 0.8333, 1.0, 0.1633], ["Ga", 0.6667, 0.1667, 0.1633], ["Ga", 0.8333, 0.5, 0.1633], ["Ga", 0.0, 0.8333, 0.1633], ["Ga", 1.0, 0.3333, 0.1633], ["N", 0.0, 0.5, 0.1767], ["N", 0.1667, 0.8333, 0.1767], ["N", 0.0, 0.0, 0.1767], ["N", 0.1667, 0.3333, 0.1767], ["N", 0.3333, 0.6667, 0.1767], ["N", 0.3333, 0.1667, 0.1767], ["N", 0.5, 0.5, 0.1767], ["N", 0.6667, 0.8333, 0.1767], ["N", 0.5, 0.0, 0.1767], ["N", 0.6667, 0.3333, 0.1767], ["N", 0.8333, 0.6667, 0.1767], ["N", 0.8333, 0.1667, 0.1767], ["Ga", 0.0, 0.5, 0.2178], ["Ga", 0.1667, 0.8333, 0.2178], ["Ga", 0.0, 0.0, 0.2178], ["Ga", 0.1667, 0.3333, 0.2178], ["Ga", 0.3333, 0.6667, 0.2178], ["Ga", 0.3333, 0.1667, 0.2178], ["Ga", 0.5, 0.5, 0.2178], ["Ga", 0.6667, 0.8333, 0.2178], ["Ga", 0.5, 0.0, 0.2178], ["Ga", 0.6667, 0.3333, 0.2178], ["Ga", 0.8333, 0.6667, 0.2178], ["Ga", 0.8333, 0.1667, 0.2178], ["N", 0.1667, 0.6667, 0.2312], ["N", 0.3333, 1.0, 0.2312], ["N", 0.1667, 0.1667, 0.2312], ["N", 0.3333, 0.5, 0.2312], ["N", 0.5, 0.8333, 0.2312], ["N", 0.5, 0.3333, 0.2312], ["N", 0.6667, 0.6667, 0.2312], ["N", 0.8333, 1.0, 0.2312], ["N", 0.6667, 0.1667, 0.2312], ["N", 0.8333, 0.5, 0.2312], ["N", 0.0, 0.8333, 0.2312], ["N", 1.0, 0.3333, 0.2312], ["H", 0.3333, 1.0, 0.2526], ["H", 0.1667, 0.1667, 0.2526], ["H", 0.3333, 0.5, 0.2526], ["H", 0.5, 0.8333, 0.2526], ["H", 0.6667, 0.6667, 0.2526], ["H", 0.6667, 0.1667, 0.2526], ["H", 0.8333, 0.5, 0.2526], ["H", 0.0, 0.8333, 0.2526], ["H", 1.0, 0.3333, 0.2526], ["Si", 0.4108, 0.317, 0.942], ["Si", 0.2363, 0.0266, 0.8804], ["O", 0.1288, 0.2574, 0.7447], ["O", 0.8788, 0.6628, 0.6866], ["O", 0.8386, 0.5696, 0.9202], ["O", 0.9143, 0.9855, 0.6669], ["O", 0.6762, 0.3238, 0.8021], ["O", 0.2321, 0.0026, 0.6716], ["O", 0.2489, 0.747, 0.9127], ["O", 0.8867, 0.0678, 0.8203], ["Si", 0.2505, 0.7582, 0.8788], ["Si", 0.3239, 0.8027, 0.9421], ["O", 0.7118, 0.3329, 0.7451], ["Si", 0.643, 0.9575, 0.9448], ["O", 0.6507, 0.918, 0.7907], ["O", 0.027, 0.6134, 0.72], ["Si", 0.1408, 0.3053, 0.9316], ["O", 0.1516, 0.3674, 0.9623], ["O", 0.3809, 0.1683, 0.629], ["O", 0.7523, 0.036, 0.9201], ["O", 0.0885, 0.2987, 0.692], ["Si", 0.0475, 0.5137, 0.8416], ["O", 0.3233, 0.1607, 0.9615], ["O", 0.679, 0.5402, 0.8299], ["O", 0.8034, 0.8208, 0.7109], ["O", 0.1171, 0.0034, 0.6218], ["O", 0.6612, 0.1033, 0.8254], ["Si", 0.5577, 0.005, 0.66], ["O", 0.4059, 0.1368, 0.8781], ["O", 0.8038, 0.6567, 0.9651], ["O", 0.6766, 0.0645, 0.9719], ["Si", 0.7441, 0.6718, 0.6956], ["O", 0.7619, 0.587, 0.6245], ["O", 0.0766, 0.6009, 0.6688], ["O", 0.4973, 0.6209, 0.8498], ["O", 0.4877, 0.8891, 0.6846], ["O", 0.0423, 0.3656, 0.8514], ["Si", 0.9806, 0.3063, 0.8839], ["O", 0.082, 0.0232, 0.7095], ["O", 0.8817, 0.8942, 0.9063], ["O", 0.2033, 0.0135, 0.9143], ["Si", 0.1416, 0.5573, 0.6429], ["O", 0.2427, 0.8847, 0.9583], ["O", 0.9457, 0.1436, 0.8806], ["O", 0.2042, 0.8922, 0.7245], ["O", 0.7218, 0.0541, 0.659], ["Si", 0.5612, 0.5203, 0.854], ["O", 0.5451, 0.1457, 0.6693], ["O", 0.2174, 0.4683, 0.652], ["Si", 0.8976, 0.0438, 0.909], ["O", 0.3061, 0.7307, 0.7227], ["O", 0.1632, 0.0859, 0.8604], ["O", 0.2661, 0.6882, 0.6257], ["Si", 0.8204, 0.0061, 0.6431], ["O", 0.0057, 0.5891, 0.9657], ["O", 0.6584, 0.8278, 0.9582], ["O", 0.365, 0.4375, 0.6931], ["O", 0.4913, 0.5161, 0.6246], ["Si", 0.2429, 0.3747, 0.7659], ["Si", 0.1085, 0.5533, 0.7804], ["Si", 0.2312, 0.0273, 0.7062], ["O", 0.2108, 0.5037, 0.7675], ["O", 0.1196, 0.6141, 0.8678], ["Si", 0.2267, 0.3618, 0.6735], ["O", 0.9231, 0.1299, 0.6209], ["O", 0.7826, 0.1567, 0.7655], ["O", 0.0152, 0.143, 0.9321], ["Si", 0.4689, 0.8131, 0.7149], ["O", 0.6363, 0.3161, 0.8547], ["O", 0.1497, 0.7032, 0.7664], ["Si", 0.6329, 0.0122, 0.7666], ["O", 0.9477, 0.337, 0.73], ["O", 0.3958, 0.7843, 0.8657], ["O", 0.6569, 0.2775, 0.622], ["O", 0.744, 0.3857, 0.9631], ["O", 0.4854, 0.9242, 0.9375], ["O", 0.8911, 0.083, 0.7175], ["Si", 0.463, 0.5272, 0.7192], ["Si", 0.1699, 0.7374, 0.7328], ["O", 0.621, 0.5382, 0.7153], ["O", 0.2865, 0.3113, 0.9233], ["Si", 0.4623, 0.2309, 0.8505], ["Si", 0.5733, 0.1537, 0.8063], ["Si", 0.5416, 0.2463, 0.6444], ["O", 0.8115, 0.4065, 0.6888], ["O", 0.5776, 0.7569, 0.8982], ["Si", 0.9237, 0.9754, 0.7009], ["O", 0.5195, 0.2951, 0.9255], ["O", 0.1389, 0.575, 0.8139], ["Si", 0.0149, 0.2436, 0.7219], ["O", 0.491, 0.969, 0.6291], ["O", 0.892, 0.4902, 0.837], ["Y", 0.7149, 0.7008, 0.9199], ["O", 0.5697, 0.9315, 0.7374], ["O", 0.8518, 0.3217, 0.8914], ["O", 0.5698, 0.3895, 0.6599], ["O", 0.6341, 0.5356, 0.8843], ["Si", 0.8404, 0.3186, 0.755], ["O", 0.6537, 0.656, 0.6678], ["O", 0.3731, 0.165, 0.7139], ["O", 0.3957, 0.4503, 0.7487], ["Si", 0.1994, 0.0049, 0.9474], ["Si", 0.6246, 0.5448, 0.6431], ["Y", 0.6968, 0.3745, 0.9003], ["Si", 0.2224, 0.0939, 0.6466], ["Si", 0.8532, 0.5477, 0.9531], ["O", 0.4356, 0.1396, 0.8224], ["Si", 0.7204, 0.9932, 0.8213], ["O", 0.9443, 0.4346, 0.778], ["O", 0.7282, 0.8641, 0.6251], ["O", 0.2219, 0.2336, 0.6558], ["Y", 0.6036, 0.3127, 0.7085], ["O", 0.5241, 0.0625, 0.7781], ["O", 0.5071, 0.6894, 0.7158], ["Si", 0.7311, 0.4267, 0.8288], ["O", 0.2147, 0.8778, 0.8703], ["O", 0.0112, 0.4626, 0.6226], ["O", 0.2267, 0.3044, 0.796], ["O", 0.6569, 0.8875, 0.8477], ["Si", 0.9444, 0.558, 0.6901], ["O", 0.4749, 0.4519, 0.9622], ["O", 0.1079, 0.3833, 0.9064], ["O", 0.0612, 0.9657, 0.9643], ["Si", 0.5343, 0.7659, 0.8667], ["O", 0.4287, 0.3578, 0.849], ["O", 0.3172, 0.6884, 0.9629], ["Y", 0.0955, 0.1934, 0.832]]}, "structure_after_r2scan": {"lattice_angstrom": [[9.567, 5.524, 0.0], [-9.567, 5.524, 0.0], [0.0, 0.0, 47.708]], "sites_fractional": [["Ga", 0.9991, 0.4929, 0.5867], ["Ga", 0.1638, 0.8297, 0.5846], ["Ga", 0.0051, 0.003, 0.5905], ["Ga", 0.1609, 0.335, 0.5834], ["Ga", 0.3254, 0.671, 0.5911], ["Ga", 0.3368, 0.1675, 0.5882], ["Ga", 0.4967, 0.5026, 0.5871], ["Ga", 0.6718, 0.8341, 0.5889], ["Ga", 0.5033, 0.9963, 0.5915], ["Ga", 0.6685, 0.328, 0.5861], ["Ga", 0.8204, 0.6545, 0.5899], ["Ga", 0.8393, 0.1594, 0.5884], ["N", 0.1615, 0.6648, 0.573], ["N", 0.3345, 0.9985, 0.5762], ["N", 0.1715, 0.1716, 0.5751], ["N", 0.3275, 0.504, 0.5756], ["N", 0.4985, 0.8292, 0.5765], ["N", 0.5, 0.3337, 0.5746], ["N", 0.6644, 0.6663, 0.5739], ["N", 0.8395, 0.9949, 0.5734], ["N", 0.669, 0.1572, 0.5749], ["N", 0.8338, 0.4964, 0.5746], ["N", 0.9931, 0.8265, 0.5767], ["N", 0.9943, 0.3257, 0.5721], ["Ga", 0.1664, 0.6658, 0.5329], ["Ga", 0.3351, 0.0003, 0.534], ["Ga", 0.1668, 0.1663, 0.5336], ["Ga", 0.3334, 0.5021, 0.5338], ["Ga", 0.5002, 0.8329, 0.5352], ["Ga", 0.5003, 0.3339, 0.5337], ["Ga", 0.6673, 0.668, 0.5338], ["Ga", 0.834, 0.9992, 0.5337], ["Ga", 0.6672, 0.164, 0.5342], ["Ga", 0.8338, 0.5003, 0.5339], ["Ga", 0.9973, 0.8319, 0.5345], ["Ga", 0.9979, 0.3317, 0.5323], ["N", 0.0, 0.5, 0.5203], ["N", 0.1667, 0.8333, 0.5203], ["N", 0.0, 0.0, 0.5203], ["N", 0.1667, 0.3333, 0.5203], ["N", 0.3333, 0.6667, 0.5203], ["N", 0.3333, 0.1667, 0.5203], ["N", 0.5, 0.5, 0.5203], ["N", 0.6667, 0.8333, 0.5203], ["N", 0.5, 0.0, 0.5203], ["N", 0.6667, 0.3333, 0.5203], ["N", 0.8333, 0.6667, 0.5203], ["N", 0.8333, 0.1667, 0.5203], ["Ga", 0.0, 0.5, 0.4792], ["Ga", 0.1667, 0.8333, 0.4792], ["Ga", 0.0, 0.0, 0.4792], ["Ga", 0.1667, 0.3333, 0.4792], ["Ga", 0.3333, 0.6667, 0.4792], ["Ga", 0.3333, 0.1667, 0.4792], ["Ga", 0.5, 0.5, 0.4792], ["Ga", 0.6667, 0.8333, 0.4792], ["Ga", 0.5, 0.0, 0.4792], ["Ga", 0.6667, 0.3333, 0.4792], ["Ga", 0.8333, 0.6667, 0.4792], ["Ga", 0.8333, 0.1667, 0.4792], ["N", 0.1667, 0.6667, 0.4658], ["N", 0.3333, 1.0, 0.4658], ["N", 0.1667, 0.1667, 0.4658], ["N", 0.3333, 0.5, 0.4658], ["N", 0.5, 0.8333, 0.4658], ["N", 0.5, 0.3333, 0.4658], ["N", 0.6667, 0.6667, 0.4658], ["N", 0.8333, 1.0, 0.4658], ["N", 0.6667, 0.1667, 0.4658], ["N", 0.8333, 0.5, 0.4658], ["N", 0.0, 0.8333, 0.4658], ["N", 1.0, 0.3333, 0.4658], ["Ga", 0.1667, 0.6667, 0.4248], ["Ga", 0.3333, 1.0, 0.4248], ["Ga", 0.1667, 0.1667, 0.4248], ["Ga", 0.3333, 0.5, 0.4248], ["Ga", 0.5, 0.8333, 0.4248], ["Ga", 0.5, 0.3333, 0.4248], ["Ga", 0.6667, 0.6667, 0.4248], ["Ga", 0.8333, 1.0, 0.4248], ["Ga", 0.6667, 0.1667, 0.4248], ["Ga", 0.8333, 0.5, 0.4248], ["Ga", 0.0, 0.8333, 0.4248], ["Ga", 1.0, 0.3333, 0.4248], ["N", 0.0, 0.5, 0.4114], ["N", 0.1667, 0.8333, 0.4114], ["N", 0.0, 0.0, 0.4114], ["N", 0.1667, 0.3333, 0.4114], ["N", 0.3333, 0.6667, 0.4114], ["N", 0.3333, 0.1667, 0.4114], ["N", 0.5, 0.5, 0.4114], ["N", 0.6667, 0.8333, 0.4114], ["N", 0.5, 0.0, 0.4114], ["N", 0.6667, 0.3333, 0.4114], ["N", 0.8333, 0.6667, 0.4114], ["N", 0.8333, 0.1667, 0.4114], ["Ga", 0.0, 0.5, 0.3704], ["Ga", 0.1667, 0.8333, 0.3704], ["Ga", 0.0, 0.0, 0.3704], ["Ga", 0.1667, 0.3333, 0.3704], ["Ga", 0.3333, 0.6667, 0.3704], ["Ga", 0.3333, 0.1667, 0.3704], ["Ga", 0.5, 0.5, 0.3704], ["Ga", 0.6667, 0.8333, 0.3704], ["Ga", 0.5, 0.0, 0.3704], ["Ga", 0.6667, 0.3333, 0.3704], ["Ga", 0.8333, 0.6667, 0.3704], ["Ga", 0.8333, 0.1667, 0.3704], ["N", 0.1667, 0.6667, 0.3569], ["N", 0.3333, 1.0, 0.3569], ["N", 0.1667, 0.1667, 0.3569], ["N", 0.3333, 0.5, 0.3569], ["N", 0.5, 0.8333, 0.3569], ["N", 0.5, 0.3333, 0.3569], ["N", 0.6667, 0.6667, 0.3569], ["N", 0.8333, 1.0, 0.3569], ["N", 0.6667, 0.1667, 0.3569], ["N", 0.8333, 0.5, 0.3569], ["N", 0.0, 0.8333, 0.3569], ["N", 1.0, 0.3333, 0.3569], ["H", 0.3333, 1.0, 0.3356], ["H", 0.1667, 0.1667, 0.3356], ["H", 0.3333, 0.5, 0.3356], ["H", 0.5, 0.8333, 0.3356], ["H", 0.6667, 0.6667, 0.3356], ["H", 0.6667, 0.1667, 0.3356], ["H", 0.8333, 0.5, 0.3356], ["H", 0.0, 0.8333, 0.3356], ["H", 1.0, 0.3333, 0.3356], ["Ga", 0.9981, 0.5087, 0.9994], ["Ga", 0.1676, 0.8308, 0.9999], ["Ga", 0.0065, 0.9993, 0.9996], ["Ga", 0.1619, 0.3381, 0.9986], ["Ga", 0.3319, 0.669, 0.0002], ["Ga", 0.3344, 0.1693, 0.0019], ["Ga", 0.4958, 0.4965, 0.9988], ["Ga", 0.6643, 0.8311, 0.9978], ["Ga", 0.5173, 0.0107, 0.0018], ["Ga", 0.6763, 0.3451, 0.9998], ["Ga", 0.8303, 0.6714, 0.0028], ["Ga", 0.8185, 0.1602, 0.0], ["N", 0.1676, 0.6687, 0.0144], ["N", 0.3388, 0.0016, 0.0123], ["N", 0.1672, 0.1723, 0.013], ["N", 0.3314, 0.5016, 0.0128], ["N", 0.5024, 0.8364, 0.0132], ["N", 0.5025, 0.3341, 0.0132], ["N", 0.6584, 0.6662, 0.0134], ["N", 0.836, 0.9988, 0.0113], ["N", 0.6689, 0.1799, 0.0162], ["N", 0.8348, 0.5077, 0.0158], ["N", 0.0039, 0.8339, 0.0144], ["N", 0.9904, 0.3329, 0.0114], ["Ga", 0.1664, 0.6668, 0.0546], ["Ga", 0.3342, 0.9998, 0.0542], ["Ga", 0.1662, 0.1679, 0.0542], ["Ga", 0.3333, 0.5002, 0.0538], ["Ga", 0.5004, 0.833, 0.0542], ["Ga", 0.5017, 0.3341, 0.0542], ["Ga", 0.6647, 0.6665, 0.0542], ["Ga", 0.8337, 0.9994, 0.0535], ["Ga", 0.6672, 0.1692, 0.0557], ["Ga", 0.8336, 0.5005, 0.0552], ["Ga", 0.0007, 0.8329, 0.0548], ["Ga", 0.9982, 0.3336, 0.0533], ["N", 0.0, 0.5, 0.0679], ["N", 0.1667, 0.8333, 0.0679], ["N", 0.0, 0.0, 0.0679], ["N", 0.1667, 0.3333, 0.0679], ["N", 0.3333, 0.6667, 0.0679], ["N", 0.3333, 0.1667, 0.0679], ["N", 0.5, 0.5, 0.0679], ["N", 0.6667, 0.8333, 0.0679], ["N", 0.5, 0.0, 0.0679], ["N", 0.6667, 0.3333, 0.0679], ["N", 0.8333, 0.6667, 0.0679], ["N", 0.8333, 0.1667, 0.0679], ["Ga", 0.0, 0.5, 0.1089], ["Ga", 0.1667, 0.8333, 0.1089], ["Ga", 0.0, 0.0, 0.1089], ["Ga", 0.1667, 0.3333, 0.1089], ["Ga", 0.3333, 0.6667, 0.1089], ["Ga", 0.3333, 0.1667, 0.1089], ["Ga", 0.5, 0.5, 0.1089], ["Ga", 0.6667, 0.8333, 0.1089], ["Ga", 0.5, 0.0, 0.1089], ["Ga", 0.6667, 0.3333, 0.1089], ["Ga", 0.8333, 0.6667, 0.1089], ["Ga", 0.8333, 0.1667, 0.1089], ["N", 0.1667, 0.6667, 0.1223], ["N", 0.3333, 1.0, 0.1223], ["N", 0.1667, 0.1667, 0.1223], ["N", 0.3333, 0.5, 0.1223], ["N", 0.5, 0.8333, 0.1223], ["N", 0.5, 0.3333, 0.1223], ["N", 0.6667, 0.6667, 0.1223], ["N", 0.8333, 1.0, 0.1223], ["N", 0.6667, 0.1667, 0.1223], ["N", 0.8333, 0.5, 0.1223], ["N", 0.0, 0.8333, 0.1223], ["N", 1.0, 0.3333, 0.1223], ["Ga", 0.1667, 0.6667, 0.1633], ["Ga", 0.3333, 1.0, 0.1633], ["Ga", 0.1667, 0.1667, 0.1633], ["Ga", 0.3333, 0.5, 0.1633], ["Ga", 0.5, 0.8333, 0.1633], ["Ga", 0.5, 0.3333, 0.1633], ["Ga", 0.6667, 0.6667, 0.1633], ["Ga", 0.8333, 1.0, 0.1633], ["Ga", 0.6667, 0.1667, 0.1633], ["Ga", 0.8333, 0.5, 0.1633], ["Ga", 0.0, 0.8333, 0.1633], ["Ga", 1.0, 0.3333, 0.1633], ["N", 0.0, 0.5, 0.1767], ["N", 0.1667, 0.8333, 0.1767], ["N", 0.0, 0.0, 0.1767], ["N", 0.1667, 0.3333, 0.1767], ["N", 0.3333, 0.6667, 0.1767], ["N", 0.3333, 0.1667, 0.1767], ["N", 0.5, 0.5, 0.1767], ["N", 0.6667, 0.8333, 0.1767], ["N", 0.5, 0.0, 0.1767], ["N", 0.6667, 0.3333, 0.1767], ["N", 0.8333, 0.6667, 0.1767], ["N", 0.8333, 0.1667, 0.1767], ["Ga", 0.0, 0.5, 0.2178], ["Ga", 0.1667, 0.8333, 0.2178], ["Ga", 0.0, 0.0, 0.2178], ["Ga", 0.1667, 0.3333, 0.2178], ["Ga", 0.3333, 0.6667, 0.2178], ["Ga", 0.3333, 0.1667, 0.2178], ["Ga", 0.5, 0.5, 0.2178], ["Ga", 0.6667, 0.8333, 0.2178], ["Ga", 0.5, 0.0, 0.2178], ["Ga", 0.6667, 0.3333, 0.2178], ["Ga", 0.8333, 0.6667, 0.2178], ["Ga", 0.8333, 0.1667, 0.2178], ["N", 0.1667, 0.6667, 0.2312], ["N", 0.3333, 1.0, 0.2312], ["N", 0.1667, 0.1667, 0.2312], ["N", 0.3333, 0.5, 0.2312], ["N", 0.5, 0.8333, 0.2312], ["N", 0.5, 0.3333, 0.2312], ["N", 0.6667, 0.6667, 0.2312], ["N", 0.8333, 1.0, 0.2312], ["N", 0.6667, 0.1667, 0.2312], ["N", 0.8333, 0.5, 0.2312], ["N", 0.0, 0.8333, 0.2312], ["N", 1.0, 0.3333, 0.2312], ["H", 0.3333, 1.0, 0.2526], ["H", 0.1667, 0.1667, 0.2526], ["H", 0.3333, 0.5, 0.2526], ["H", 0.5, 0.8333, 0.2526], ["H", 0.6667, 0.6667, 0.2526], ["H", 0.6667, 0.1667, 0.2526], ["H", 0.8333, 0.5, 0.2526], ["H", 0.0, 0.8333, 0.2526], ["H", 1.0, 0.3333, 0.2526], ["Si", 0.4025, 0.3112, 0.9416], ["Si", 0.2145, 0.0167, 0.8805], ["O", 0.1182, 0.2647, 0.7453], ["O", 0.869, 0.6669, 0.6887], ["O", 0.8274, 0.5657, 0.9199], ["O", 0.9045, 0.9899, 0.6675], ["O", 0.6557, 0.318, 0.8026], ["O", 0.2213, 0.0142, 0.6717], ["O", 0.2317, 0.7428, 0.9137], ["O", 0.8643, 0.0641, 0.8214], ["Si", 0.229, 0.7494, 0.8797], ["Si", 0.3133, 0.8004, 0.9423], ["O", 0.6947, 0.3309, 0.7454], ["Si", 0.6319, 0.9527, 0.9447], ["O", 0.6325, 0.9152, 0.7911], ["O", 0.0266, 0.6069, 0.7172], ["Si", 0.134, 0.3024, 0.931], ["O", 0.1477, 0.3657, 0.9618], ["O", 0.3718, 0.1746, 0.6292], ["O", 0.7423, 0.0317, 0.9203], ["O", 0.0767, 0.3015, 0.6925], ["Si", 0.0251, 0.509, 0.8424], ["O", 0.3129, 0.1571, 0.9615], ["O", 0.6544, 0.5316, 0.8308], ["O", 0.7912, 0.8254, 0.7115], ["O", 0.1061, 0.0124, 0.6226], ["O", 0.6362, 0.0957, 0.8262], ["Si", 0.5432, 0.0042, 0.6608], ["O", 0.384, 0.1242, 0.8782], ["O", 0.7979, 0.6546, 0.965], ["O", 0.6688, 0.0606, 0.9717], ["Si", 0.733, 0.675, 0.697], ["O", 0.7581, 0.5912, 0.6254], ["O", 0.0507, 0.6042, 0.6639], ["O", 0.4742, 0.612, 0.8516], ["O", 0.4652, 0.8877, 0.6851], ["O", 0.0219, 0.3611, 0.8513], ["Si", 0.9687, 0.3034, 0.8842], ["O", 0.0711, 0.0301, 0.7102], ["O", 0.8712, 0.8909, 0.9065], ["O", 0.1865, 0.0063, 0.9147], ["Si", 0.1433, 0.565, 0.6435], ["O", 0.2336, 0.8829, 0.9588], ["O", 0.9338, 0.1406, 0.8808], ["O", 0.1806, 0.8858, 0.7229], ["O", 0.7053, 0.0475, 0.6615], ["Si", 0.5383, 0.5114, 0.8553], ["O", 0.5329, 0.1471, 0.6696], ["O", 0.2294, 0.4995, 0.6587], ["Si", 0.8874, 0.0407, 0.909], ["O", 0.2988, 0.7384, 0.7263], ["O", 0.1413, 0.0763, 0.8608], ["O", 0.2626, 0.6967, 0.6253], ["Si", 0.8074, 0.0085, 0.6442], ["O", 0.9984, 0.5854, 0.9651], ["O", 0.6471, 0.823, 0.9583], ["O", 0.3553, 0.4274, 0.6962], ["O", 0.4888, 0.522, 0.6244], ["Si", 0.2274, 0.3806, 0.7674], ["Si", 0.0866, 0.5547, 0.7812], ["Si", 0.2175, 0.0289, 0.7067], ["O", 0.1911, 0.5067, 0.7689], ["O", 0.0975, 0.6043, 0.8693], ["Si", 0.2205, 0.37, 0.6757], ["O", 0.9038, 0.1359, 0.6226], ["O", 0.7666, 0.1573, 0.7667], ["O", 0.0059, 0.1413, 0.932], ["Si", 0.4567, 0.8161, 0.7157], ["O", 0.6137, 0.3075, 0.8552], ["O", 0.1212, 0.7007, 0.7662], ["Si", 0.618, 0.0118, 0.7671], ["O", 0.9315, 0.3369, 0.7307], ["O", 0.3748, 0.7763, 0.8669], ["O", 0.648, 0.2794, 0.6224], ["O", 0.7365, 0.3836, 0.9631], ["O", 0.4748, 0.9215, 0.9372], ["O", 0.8792, 0.0869, 0.7182], ["Si", 0.4517, 0.5302, 0.7212], ["Si", 0.1547, 0.7361, 0.7328], ["O", 0.6105, 0.5433, 0.717], ["O", 0.2788, 0.3061, 0.9227], ["Si", 0.4396, 0.222, 0.8512], ["Si", 0.5511, 0.148, 0.8067], ["Si", 0.5324, 0.2489, 0.6448], ["O", 0.797, 0.4082, 0.6882], ["O", 0.5635, 0.7548, 0.899], ["Si", 0.9123, 0.9799, 0.7016], ["O", 0.5088, 0.2834, 0.9257], ["O", 0.1144, 0.5785, 0.8149], ["Si", 0.0026, 0.2473, 0.7227], ["O", 0.4838, 0.9725, 0.6293], ["O", 0.8679, 0.4833, 0.8387], ["Y", 0.7025, 0.6968, 0.9197], ["O", 0.564, 0.9358, 0.7371], ["O", 0.8407, 0.317, 0.8934], ["O", 0.5606, 0.3922, 0.6601], ["O", 0.6147, 0.5285, 0.8854], ["Si", 0.8235, 0.3173, 0.7556], ["O", 0.6454, 0.6571, 0.6686], ["O", 0.3617, 0.1615, 0.7152], ["O", 0.3833, 0.4602, 0.7511], ["Si", 0.1878, 0.0012, 0.9476], ["Si", 0.6192, 0.5482, 0.6437], ["Y", 0.6853, 0.3705, 0.9001], ["Si", 0.2124, 0.1059, 0.6468], ["Si", 0.8456, 0.5448, 0.9526], ["O", 0.4133, 0.1349, 0.8225], ["Si", 0.6977, 0.9878, 0.822], ["O", 0.9235, 0.4339, 0.7788], ["O", 0.718, 0.8667, 0.6258], ["O", 0.2147, 0.2492, 0.6548], ["Y", 0.5888, 0.3142, 0.7089], ["O", 0.5054, 0.0583, 0.7781], ["O", 0.4913, 0.6896, 0.7152], ["Si", 0.7081, 0.4196, 0.8295], ["O", 0.1905, 0.8665, 0.8708], ["O", 0.0371, 0.4511, 0.621], ["O", 0.2077, 0.3072, 0.7972], ["O", 0.6333, 0.8789, 0.8479], ["Si", 0.9314, 0.5587, 0.6888], ["O", 0.4687, 0.447, 0.9617], ["O", 0.1012, 0.3801, 0.9057], ["O", 0.0505, 0.9641, 0.9645], ["Si", 0.5142, 0.7595, 0.8677], ["O", 0.406, 0.3491, 0.8508], ["O", 0.3114, 0.6885, 0.9632], ["Y", 0.0741, 0.1853, 0.8322]]}, "definitions": "The barrier for holes is the channel's valence edge less the insulator's, and that for electrons is the insulator's conduction edge less the channel's. By our own rule, the glass's valence edge passes over one filled level for every 20 anions, which in oxides usually puts it 0.2 to 0.7 eV under the highest, and with nitrogen can put it further. Its conduction edge passes over up to as many empty levels that are spread over fewer than ten atoms.", "run_times": ["r²SCAN and HSE06 on the channel's crystal (4 atoms): 11 s on 16 vCPUs (Intel Xeon).", "melt, quench and vibrations of the glass with PET-MAD, 6 runs (115 atoms): 2,351 to 2,452 s each on 4 vCPUs (AMD EPYC).", "r²SCAN relaxation of the glass in the DFT code, 6 runs (115 atoms): 103 to 440 s each on 16 vCPUs (AMD EPYC).", "levels of the glass in the DFT code, once with HSE06 and twice with dielectric-dependent PBE0, 6 runs (115 atoms): 226 to 365 s each on 16 vCPUs (AMD EPYC).", "melt and quench of the insulator on the channel with PET-MAD, 10 runs (295 atoms): 897 to 1,769 s each on 16 vCPUs (AMD EPYC, Intel Xeon).", "r²SCAN relaxation of the stack in the DFT code, 10 runs (385 atoms): 435 to 673 s each on 16 vCPUs (AMD EPYC, Intel Xeon)."]}